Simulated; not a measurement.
{"formula": "NaBrO2·3H2O", "space_group": "P-1", "property": "Seebeck coefficient against doping and temperature", "of": {"carriers": "holes"}, "method": {"name": "Boltzmann equation at a constant relaxation time, on HSE06's bands with spin–orbit coupling, as our own script fitted them to its levels and r²SCAN's", "program": "The DFT code and BoltzTraP2 26.3.1", "known_error": "In our only tests with gaps over 1 eV in r²SCAN, on three oxides and TiCoSb, whose gaps reach 2.2 eV, it fell short of all 14 measured coefficients, typically by a third. Our checks add no k-points between the lines that a note describes, so a value can occasionally be off by several times what they show, above all where many bands cross near an edge, as in a supercell."}, "notes": ["Each mass is that of one parabolic band with as many holes and the same conductivity or Seebeck coefficient.", "The values without an axis are for grains of all orientations side by side. In so low a symmetry the axes are the conductivity's principal ones, which are found anew at each doping and temperature.", "While one sign of carrier conducts, the coefficient depends on how the relaxation time changes with energy, and not on its length. The second set of values has scattering in proportion to the density of states, which in doped crystals missed measurements by more, nearly always falling short, and sometimes had the wrong sign.", "The highest power factor is sought among the dopings of 10¹⁷ to 10²¹ per cm³ that give the coefficient the carriers' own sign, and leave the Fermi level within 0.5 eV of the gap.", "Doping only moves the Fermi level in the static crystal's bands, which is crude at 10²¹ per cm³. Phonon drag and polarons are left out, and whether the crystal can be so doped or so heated isn't calculated.", "The remaining notes are on the crystal's structure and ground state.", "The gap in r²SCAN+rVV10 is typically 20 to 30% too narrow, by our tests."], "caution": "Some of these results are doubtful; see the notes after them.", "structure": {"cell": {"a": 5.262, "b": 6.392, "c": 8.77, "alpha": 72.18, "beta": 86.57, "gamma": 69.93}, "sites": [["Na", "2i", 0.2313, 0.0455, 0.0993], ["H", "2i", 0.0929, 0.9233, 0.6491], ["H", "2i", 0.1197, 0.8264, 0.4326], ["H", "2i", 0.2009, 0.1712, 0.7613], ["H", "2i", 0.2412, 0.5947, 0.0635], ["H", "2i", 0.3036, 0.3721, 0.7611], ["H", "2i", 0.3646, 0.7283, 0.9167], ["Br", "2i", 0.3728, 0.3376, 0.3804], ["O", "2i", 0.0097, 0.9259, 0.3336], ["O", "2i", 0.2181, 0.7523, 0.99], ["O", "2i", 0.3005, 0.6521, 0.6168], ["O", "2i", 0.3184, 0.2116, 0.8216], ["O", "2i", 0.3235, 0.3185, 0.1934]], "relaxed_in": "r²SCAN+rVV10", "starting_structure": "a calculated one from the Materials Project"}, "values": {"net_doping_per_cm3": [1e+18, 1e+19, 1e+20, 1e+21], "seebeck_coefficient_microvolt_per_K": {"300 K": [681, 483, 286, 102], "600 K": [740, 541, 343, 143], "900 K": [771, 572, 374, 174]}, "seebeck_coefficient_with_scattering_by_density_of_states_microvolt_per_K": {"300 K": [626, 428, 232, 53], "600 K": [702, 504, 305, 110], "900 K": [746, 548, 349, 154]}, "seebeck_coefficient_by_axis_microvolt_per_K": {"best conducting": {"300 K": [684, 486, 289, 104], "600 K": [741, 542, 344, 144], "900 K": [773, 575, 376, 178]}, "second": {"300 K": [672, 474, 278, 96], "600 K": [734, 536, 337, 138], "900 K": [761, 563, 364, 163]}, "third": {"300 K": [687, 489, 293, 108], "600 K": [744, 546, 348, 148], "900 K": [776, 578, 379, 180]}}, "conductivity_over_relaxation_time_1e18_per_ohm_m_s": {"300 K": [0.0052, 0.052, 0.5, 3.9], "600 K": [0.003, 0.03, 0.29, 2.4], "900 K": [0.002, 0.02, 0.2, 1.7]}, "conductivity_over_relaxation_time_by_axis_1e18_per_ohm_m_s": {"best conducting": {"300 K": [0.0091, 0.091, 0.89, 7.0], "600 K": [0.0053, 0.053, 0.52, 4.3], "900 K": [0.0037, 0.036, 0.36, 3.1]}, "second": {"300 K": [0.0044, 0.044, 0.42, 3.0], "600 K": [0.0024, 0.024, 0.23, 1.9], "900 K": [0.0016, 0.016, 0.15, 1.3]}, "third": {"300 K": [0.002, 0.02, 0.19, 1.6], "600 K": [0.0012, 0.012, 0.12, 0.98], "900 K": [0.00083, 0.0083, 0.082, 0.71]}}, "fermi_level_below_the_valence_band_top_eV": {"300 K": [-0.15, -0.09, -0.03, 0.05], "600 K": [-0.36, -0.24, -0.12, 0.01], "900 K": [-0.58, -0.4, -0.22, -0.03]}, "conductivity_mass_in_electron_masses": {"300 K": [5.4, 5.5, 5.6, 7.3], "600 K": [9.5, 9.5, 9.7, 12], "900 K": [14, 14, 14, 16]}, "seebeck_mass_in_electron_masses": {"300 K": [4.3, 4.3, 4.2, 3.7], "600 K": [3.4, 3.4, 3.3, 2.9], "900 K": [2.9, 2.9, 2.8, 2.5]}, "highest_power_factor_over_relaxation_time_1e10_W_per_m_K2_s": {"300 K": 5.5, "600 K": 5.5, "900 K": 5.3}, "doping_at_that_power_factor_per_cm3": {"300 K": 4e+20, "600 K": 5e+20, "900 K": 7e+20}, "seebeck_coefficient_at_that_power_factor_microvolt_per_K": {"300 K": 180, "600 K": 197, "900 K": 201}, "gap_of_these_bands_eV": 3.86}, "ground_state": {"method": "r²SCAN+rVV10", "program": "dft", "energy_above_hull_meV_per_atom": 70, "magnetic_order": "none"}, "notes_on_the_results": {"notes": ["The holes are so heavy that they may hop rather than move in bands, which the calculation assumes.", "The bands are r²SCAN's, corrected by a fit to HSE06's own levels at 40 k-points. Near the edges the fit misses a point that is left out of it by about 1 meV, on average.", "The bands have a gap of 3.86 eV, against a gap of 2.63 eV in r²SCAN with spin–orbit coupling.", "Within 0.3 eV of their top, the valence bands have maxima at the zone-boundary point k = (0, 0.5, 0) (one valley) and at the zone-boundary point k = (0.5, 0, 0) (one valley, 0.26 eV lower). Here k is in the reciprocal axes of the conventional cell. Valleys with a barrier of under 15 meV between them count as one. Where two bands cross, the interpolation can make the crossing look like a valley.", "The sums count the calculated bands' states within 1.2 eV of the band edges, with BoltzTraP2's limit on the Fermi function's argument (fd._FD_XMAX) set to 60. For the second set, our script finds the mean squared velocity at each energy in bins of 0.005 meV, on up to eight randomly shifted k-meshes.", "BoltzTraP2 interpolated the bands from 1,684 k-points that symmetry leaves distinct, and misses further points near the edges by about 1 meV. The crystal's lattice planes lie up to 8.3 Å apart, so each k-point near a band edge was put on a line of 16 across the zone, at right angles to those planes. As a check, the sums were repeated with lines of half as many, and with a Fourier series that is smoother from one line to the next, each time with other random shifts. That changes the given tables of Seebeck coefficients and conductivities by 1% or less, with a coefficient's size taken as at least 86 μV/K and at most 500."]}, "run_times": {"this_property": ["r²SCAN single point, 2 runs (26 atoms): 5 s (48 k-points) and 11 s (160 k-points) on 16 vCPUs (AMD EPYC).", "r²SCAN single point with band energies, 3 runs (26 atoms, 48 k-points): from 8 s (bands at 44 k-points) to 13 s (bands at 155 k-points) on 16 vCPUs (AMD EPYC), summing to 29 s.", "r²SCAN+SOC single point with band energies, 4 runs (26 atoms, 48 k-points): from 28 s (bands at 10 k-points) to 67 s (bands at 139 k-points) on 16 vCPUs (Intel Xeon), summing to 3.2 min.", "Gaussian-process model of a hybrid's correction to the bands, 3 runs: 2 s each on 4 vCPUs (Intel Xeon), summing to 6 s.", "HSE06+SOC single point with band energies, 2 runs (26 atoms, 18 k-points, light settings): 2.2 min (bands at 18 k-points) and 2.2 min (bands at 12 k-points) on 16 vCPUs (Intel Xeon).", "r²SCAN+SOC single point with band energies, 10 runs (26 atoms, 48 k-points): from 24 s to 3.0 min (both of those: bands at 137 k-points) on 16 vCPUs (Intel Xeon), summing to 12 min.", "BoltzTraP2, band interpolation and Boltzmann transport, 3 runs (26 atoms, 5 bands): from 15 s (844 irreducible k-points) to 37 s (1,684 irreducible k-points) on 4 vCPUs (AMD EPYC), summing to 83 s.", "BoltzTraP2, band interpolation and search for valleys (26 atoms, 5 bands, 319 irreducible k-points): 3 s on 4 vCPUs (AMD EPYC).", "Together these used 5.5 vCPU-hours."]}}